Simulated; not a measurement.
{"formula": "Cs4CeNp3Se8", "space_group": "R-3m", "property": "magnetic ground state among collinear orders", "method": {"name": "r²SCAN+rVV10", "program": "dft", "known_error": "On compounds of Ce, Yb and the actinides in our tests, it told rightly whether a magnet has a net moment or is an antiferromagnet in 29 of 41, and gave moments to 30 of 43 that have no magnetic order."}, "notes": ["The moments are spins alone, and a site's is that within a sphere whose radius is about 0.4 of its atom's shortest bond.", "A label such as Se1 counts that element's sites, in the structure's order.", "r²SCAN leaves the 4f electron of trivalent Ce at the Fermi level, which can make an insulator a metal. A partly filled 4f shell has several states in r²SCAN, and a calculation can end in one that is up to 0.1 eV per atom above the lowest.", "A partly filled 5f shell has several states in r²SCAN, and a calculation can end in one that is up to 0.1 eV per atom above the lowest, with another gap and another ranking of the magnetic orders.", "The moments on neptunium are the spins alone, without the orbital moment, which opposes the spin and is usually as large or larger. The real moments on neptunium, and their order, may be quite different, or they may vanish.", "The fillings of the 5f orbitals in these states weren't compared, so some of the difference between them may not be a coupling of the spins.", "r²SCAN puts the filled 5f levels of neptunium too high and the empty ones too low, so the real gap may be much wider than r²SCAN's.", "The moment on Ce is the spin alone, without the orbital moment, which opposes the spin and is usually larger."], "caution": "Some of these results are doubtful; see the notes after them.", "structure": {"cell": {"a": 8.725, "c": 24.926}, "sites": [["Cs", "3a", 0, 0, 0], ["Cs", "9e", 0.5, 0, 0], ["Ce", "3b", 0, 0, 0.5], ["Np", "9d", 0.5, 0, 0.5], ["Se", "6c", 0, 0, 0.2298], ["Se", "18h", 0.1654, 0.8346, 0.1032]], "relaxed_in": "r²SCAN+rVV10", "starting_structure": "a calculated one from the Alexandria database"}, "values": {"magnetic_order": "antiferromagnetic", "kind_of_order_is_decided_in_this_method": false, "net_moment_μB_per_formula_unit": 0.0, "site_moments_μB": {"Ce": [1.05, -1.05], "Np": [3.75, -3.75], "Se1": [0.05, -0.05], "Se2": [0.03, -0.03]}, "list_of_orders": [{"order": "the ground state's order (spins opposed in none of the Np–Np pairs at 4.36 Å, none of the Ce–Np pairs at 4.36 Å and all at 8.68 Å)", "energy_meV_per_magnetic_atom": -83}, {"order": "spins opposed in none of the Np–Np pairs at 4.36 Å, all of the Ce–Np pairs at 4.36 Å and none at 8.68 Å", "energy_meV_per_magnetic_atom": -80}, {"order": "spins opposed in 2/3 of the Np–Np pairs at 4.36 Å, 1/3 of the Ce–Np pairs at 4.36 Å and 1/3 at 8.68 Å", "energy_meV_per_magnetic_atom": -73}, {"order": "parallel spins", "energy_meV_per_magnetic_atom": 0}, {"order": "Ce opposed to Np (spins opposed in none of the Np–Np pairs at 4.36 Å, all of the Ce–Np pairs at 4.36 Å and all at 8.68 Å)", "energy_meV_per_magnetic_atom": 4.4}]}, "ground_state": {"method": "r²SCAN+rVV10", "program": "dft", "energy_above_hull_meV_per_atom": 0}, "notes_on_the_results": {"notes": ["Its opposed spins lie so far apart that its lead over parallel ones probably comes from another filling of the orbitals, and not from their coupling, so the kind of order isn't decided.", "By their coarse meshes of k-points, the list's energies can be several meV off.", "Np spins are parallel out to 7.56 Å, and opposed in all of the Np–Np pairs at 8.68 Å and in none at 8.72 Å. Ce spins are parallel out to 8.72 Å, and opposed in all of the Ce–Ce pairs at 9.72 Å and in all at 13.06 Å. The spins form alternating (001) layers, 8.3 Å apart.", "This is the lowest state found from six collinear starts. The list's distances and energies, per Ce or Np atom, are from rougher runs with fewer k-points, on the structure relaxed from parallel spins. With the full k-points, and relaxed only where that promised a gain, this state lies 83 meV per Ce or Np atom below parallel spins. Relaxing this order promised next to no gain, so its structure is the one to which the parallel start relaxed. The list leaves out further states, from −23 up. In the list, the states at 0 and +4.4 are metals.", "Its bands and formation energy have no values with spin–orbit coupling, since the further runs for that didn't find the crystal's gap again, even without the coupling.", "The sizes of their spin moments in μB with the coupling, and in brackets without it, are: Ce 1.02 (1.03), Np 3.61 (3.75)."]}}